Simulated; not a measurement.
{"material": "AuGa2", "space_group": "Fm-3m (225)", "method": "Plane-wave PAW DFT in our DFT code, on a perfect, fully ordered crystal, which may really be disordered, or stable only at another pressure or temperature. The main method, r²SCAN, relaxed it at 0 K within its space group, and searched its primitive cell for a lower electronic or magnetic state. Its Fermi surface is in r²SCAN, PBEsol, LAK (the meta-GGA of Lebeda, Aschebrock and Kümmel), HSE06 and r²SCAN with spin–orbit coupling, all from that structure and any moments, with no further search. Spin–orbit coupling is left out unless it's named. The interpolated bands were cut into sheets at a row of energies, for a thermal mean at 295 K, and Chambers's formula was summed over the electrons' semiclassical orbits on them, without magnetic breakdown. Except in any section on phonons, the scattering isn't calculated. Every state is assumed to have either the same mean free path λ or the same relaxation time, whose size then cancels from the weak-field Hall coefficient. In r²SCAN with spin–orbit coupling the sheets are the program's coarser ones, since the run with the usual ones failed. The Hall tensors for assumed scattering in r²SCAN with spin–orbit coupling, at 295 K, and any bands' parts of them, come instead from further runs, in which our own code summed the weak-field limit of Chambers's formula over the sheets' triangles, with no orbits. Those sheets were cut at the usual accuracy, though in r²SCAN with spin–orbit coupling without the program's optional refinement.", "definitions": "The Hall tensor R is that of E = (R B) × J, and is negative for electrons. Its mean is a third of its trace. The Hall density is 1/|eR|, from that mean, and counts the carriers only for a single round pocket. ρλ is the resistivity times an equal path, and its mean is that of the mean conductivity. The Hall mobility is the size of the mean R over the mean resistivity, so in an anisotropic metal it mixes directions. It's left out where the anisotropy is extreme, or puts it above the mobility for every choice of axes. The ballistic conductance is per area of the named plane. x lies along a, y in the plane of a and b, and z at right angles to both.", "tests": "Our tests, as shares of a Hall tensor's largest component (or of 0.5e-10 m³/C, if that is more), for assumed scattering: in the main method, finer meshes and sheets moved about 4,000 metals' tensors at 0 K by a median 0.3%, about one in 100 by over 10%, and the worst by 56%. Our own sum over the triangles stands in for the orbits where the usual sheets failed, where ρλ differs over tenfold between directions, or where the tensors at 0 and 295 K lie very far apart. In PBEsol, VASP with BoltzTraP2 repeated 131 cells of up to 8 atoms within a median 2.5% for equal paths and 5% for equal times, though a tenth were over about 20% off, and the worst 73%. The finer settings moved the mean transverse magnetoresistance at 100 T nm by a median 0.3% of itself and up to 20%, where it's over 0.001%. HSE06's k-mesh is twice as coarse as the others', and neither it nor the phonons' meshes were tested.", "lab_check": "Our Hall coefficients missed their lab check, which was fixed beforehand for equal paths. In 15 nonmagnetic compounds at room temperature, two of them silicides and none an aluminide, the main method's differed from the measured ones by a median 59%, with one sign wrong, and 5 of 14 elements' signs were wrong too. For equal times the compounds' differed by 57%, with no sign wrong. With the phonons' own scattering they differed by 39%, with no sign wrong, in the 14 that gave a value. Most of the measurements are of films or were read off figures, and three doubtful ones were left out. Other studies of three of our worst misses, which we looked for only afterwards, differ from those used by up to tenfold and lie nearer to ours, so these figures may overstate our errors up to twofold.", "series": ["The Au–Ga system: Hall coefficients", "Crystals in Fm-3m with 1 Au and 2 X in the primitive cell: Hall coefficients"], "doubts": ["Some of these results are doubtful; see the notes after them."], "with_the_phonons'_scattering": {"method": "The linearised Boltzmann equation was solved at 295 K, at each functional's own 0 K lattice and without spin–orbit coupling, with harmonic phonons and their couplings from density-functional perturbation theory. It leaves out thermal expansion, anharmonicity, defects and all other scattering. The mean free path is ρλ over the resistivity, averaged over three axes.", "by_method": {"r²SCAN": {"Hall_coefficient_1e-10_m3_C": 1.24, "resistivity_uohm_cm": 10.2, "mean_free_path_nm": 10.3, "Hall_mobility_cm2_V_s": 12.0, "cell_lengths_A": [6.099, 6.099, 6.099]}, "PBEsol": {"Hall_coefficient_1e-10_m3_C": 1.08, "resistivity_uohm_cm": 9.5, "mean_free_path_nm": 10.8, "Hall_mobility_cm2_V_s": 11.0, "cell_lengths_A": [6.085, 6.085, 6.085]}, "RPBE": {"Hall_coefficient_1e-10_m3_C": 0.761, "resistivity_uohm_cm": 11.8, "mean_free_path_nm": 8.9, "Hall_mobility_cm2_V_s": 6.5, "cell_lengths_A": [6.282, 6.282, 6.282]}}, "the_resistivity's_lab_check": "This method missed its lab check. At room temperature the main method differed from the measured phonon-limited resistivities of 10 compounds by a factor of 1.6 on average (7 too low). Studies of one compound can differ by 70%. It differed from 16 less certain values, most of which include defects' resistance, by a factor of 1.9 on average (15 too low)."}, "Hall_coefficient_at_295_K_for_assumed_scattering_1e-10_m3_C": {"r²SCAN": {"equal_mean_free_paths": 0.193, "equal_relaxation_times": 1.05}, "PBEsol": {"equal_mean_free_paths": 0.134, "equal_relaxation_times": 0.827}, "LAK": {"equal_mean_free_paths": 2.05, "equal_relaxation_times": 1.57}, "HSE06": {"equal_mean_free_paths": 0.178, "equal_relaxation_times": 1.06}, "r²SCAN with spin–orbit coupling": {"equal_mean_free_paths": 0.629, "equal_relaxation_times": 1.22}}, "its_mean_for_equal_paths": {"sign": "All 5 methods with a value have it positive, though they share that assumption.", "range_across_methods_1e-10_m3_C": 1.92, "as_percent_of_their_mean_size": 300.0}, "from_that_mean": {"r²SCAN": {"sign": "as of holes", "Hall_density_1e22_per_cm3": 32.4, "Hall_density_per_atom": 6.12, "Hall_mobility_for_each_nm_of_path_cm2_V_s": 0.183}, "PBEsol": {"sign": "as of holes", "Hall_density_1e22_per_cm3": 46.7, "Hall_density_per_atom": 8.83, "Hall_mobility_for_each_nm_of_path_cm2_V_s": 0.13}, "LAK": {"sign": "as of holes", "Hall_density_1e22_per_cm3": 3.05, "Hall_density_per_atom": 0.576, "Hall_mobility_for_each_nm_of_path_cm2_V_s": 1.88}, "HSE06": {"sign": "as of holes", "Hall_density_1e22_per_cm3": 35.0, "Hall_density_per_atom": 6.61, "Hall_mobility_for_each_nm_of_path_cm2_V_s": 0.17}, "r²SCAN with spin–orbit coupling": {"sign": "as of holes", "Hall_density_1e22_per_cm3": 9.93, "Hall_density_per_atom": 1.88, "Hall_mobility_for_each_nm_of_path_cm2_V_s": 0.559}}, "by_band_in_r²SCAN_for_equal_paths": {"about": "The bands near the Fermi level, upwards in energy, but for those with next to no part. Two that a screw axis sticks together on a face of the zone count as one.", "bands": [{"percent_of_the_conductivity": 38.2, "part_of_the_mean_Hall_coefficient_1e-10_m3_C": 1.16}, {"percent_of_the_conductivity": 54.6, "part_of_the_mean_Hall_coefficient_1e-10_m3_C": 0.22}, {"percent_of_the_conductivity": 7.2, "part_of_the_mean_Hall_coefficient_1e-10_m3_C": -1.19}]}, "magnetoresistance": {"about": "The rise of the resistivity in a field, in % and to no finer than 0.001, for equal paths. It depends only on the field times the path. A mean is over fields and currents along x, y and z. These values have no lab check.", "transverse_mean": {"r²SCAN": {"100 T nm": 0.89, "1000 T nm": 25.0}, "PBEsol": {"100 T nm": 0.73, "1000 T nm": 26.0}, "LAK": {"100 T nm": 0.95, "1000 T nm": 24.0}, "HSE06": {"100 T nm": 0.96, "1000 T nm": 25.0}, "r²SCAN with spin–orbit coupling": {"100 T nm": 0.85, "1000 T nm": 23.0}}, "longitudinal_mean": {"r²SCAN": {"100 T nm": 0.6, "1000 T nm": 17.0}, "PBEsol": {"100 T nm": 0.51, "1000 T nm": 16.0}, "LAK": {"100 T nm": 0.84, "1000 T nm": 20.0}, "HSE06": {"100 T nm": 0.67, "1000 T nm": 18.0}, "r²SCAN with spin–orbit coupling": {"100 T nm": 0.51, "1000 T nm": 17.0}}}, "Fermi_surface": {"r²SCAN": {"rho_lambda_1e-16_ohm_m2": 10.5, "mean_speed_1e5_m_s": 12.8, "ballistic_conductance_1e15_S_m2": {"(001)": 0.695, "(110)": 0.707, "(111)": 0.733}}, "PBEsol": {"rho_lambda_1e-16_ohm_m2": 10.3, "mean_speed_1e5_m_s": 12.1, "ballistic_conductance_1e15_S_m2": {"(001)": 0.707, "(110)": 0.728, "(111)": 0.753}}, "LAK": {"rho_lambda_1e-16_ohm_m2": 10.9, "mean_speed_1e5_m_s": 13.2, "ballistic_conductance_1e15_S_m2": {"(001)": 0.684, "(110)": 0.677, "(111)": 0.705}}, "HSE06": {"rho_lambda_1e-16_ohm_m2": 10.5, "mean_speed_1e5_m_s": 14.1, "ballistic_conductance_1e15_S_m2": {"(001)": 0.701, "(110)": 0.708, "(111)": 0.735}}, "r²SCAN with spin–orbit coupling": {"rho_lambda_1e-16_ohm_m2": 11.2, "mean_speed_1e5_m_s": 12.1, "ballistic_conductance_1e15_S_m2": {"(001)": 0.65, "(110)": 0.661, "(111)": 0.689}}}, "at_0_K": {"Hall_coefficient_1e-10_m3_C": {"r²SCAN": {"equal_mean_free_paths": 0.181, "equal_relaxation_times": 1.05}}, "largest_change_of_a_component_with_finer_meshes_and_sheets_in_r²SCAN": {"equal_mean_free_paths": {"1e-10_m3_C": 0.0, "percent_of_the_largest_component": 0.0}, "equal_relaxation_times": {"1e-10_m3_C": 0.001, "percent_of_the_largest_component": 0.1}}}, "copper_calculated_likewise": {"Hall_coefficient_at_295_K_1e-10_m3_C": {"with_the_phonons'_scattering": {"r²SCAN": -0.399, "PBEsol": -0.389, "RPBE": -0.477}, "equal_mean_free_paths": {"r²SCAN": -0.357, "PBEsol": -0.358, "LAK": -0.35, "HSE06": -0.375}, "equal_relaxation_times": {"r²SCAN": -0.452, "PBEsol": -0.453, "LAK": -0.444, "HSE06": -0.472}}, "transverse_magnetoresistance_at_100_T_nm_percent": {"r²SCAN": 0.027, "PBEsol": 0.027, "LAK": 0.027, "HSE06": 0.028}}, "structure_in_r²SCAN": {"conventional_cell": {"lengths_A": [6.0985, 6.0985, 6.0985], "angles_deg": [90.0, 90.0, 90.0]}, "primitive_vectors_A": [[0.0, 3.0493, 3.0493], [3.0493, 0.0, 3.0493], [3.0493, 3.0493, 0.0]], "fractional_sites": [["Au", 0.0, 0.0, 0.0], ["Ga", 0.25, 0.25, 0.25], ["Ga", 0.75, 0.75, 0.75]]}, "notes_on_the_results": {"doubts": ["In r²SCAN its bands' parts of the mean Hall coefficient for equal paths nearly cancel, so unequal scattering could change even its sign."]}, "run_times": ["r²SCAN relaxation of the crystal, with a search for lower electronic states, in our DFT code (3 atoms): 15 s on 32 vCPUs (AMD EPYC).", "r²SCAN Fermi sheets at 295 K, with their orbits in a magnetic field, in our DFT code (3 atoms): 107 s on 16 vCPUs (Intel Xeon).", "r²SCAN Fermi sheets at 0 K, with their orbits in a magnetic field, in our DFT code, 2 runs (3 atoms): 17 to 36 s each on 16 vCPUs (AMD EPYC 9755, Intel Xeon).", "PBEsol Fermi sheets at 295 K, with their orbits in a magnetic field, in our DFT code (3 atoms): 95 s on 16 vCPUs (AMD EPYC 9755).", "LAK Fermi sheets at 295 K, with their orbits in a magnetic field, in our DFT code (3 atoms): 157 s on 16 vCPUs (Intel Xeon).", "HSE06 Fermi sheets at 295 K, with their orbits in a magnetic field, in our DFT code (3 atoms): 41 s on 16 vCPUs (AMD EPYC 9R45).", "r²SCAN with spin–orbit coupling Fermi sheets at 295 K, with their orbits in a magnetic field, in our DFT code, in which at least one calculation stopped for want of memory: 14 s on 16 vCPUs (AMD EPYC).", "r²SCAN with spin–orbit coupling Fermi sheets at 295 K, with their orbits in a magnetic field, in our DFT code (3 atoms): 15 s on 16 vCPUs (AMD EPYC 9R45).", "r²SCAN phonons and their Hall coefficient, in our DFT code (3 atoms): 368 s on 32 vCPUs (AMD EPYC).", "PBEsol relaxation of the crystal, with a search for lower electronic states, in our DFT code (3 atoms): 11 s on 32 vCPUs (AMD EPYC).", "PBEsol phonons and their Hall coefficient, in our DFT code (3 atoms): 868 s on 32 vCPUs (Intel Xeon).", "RPBE relaxation of the crystal, with a search for lower electronic states, in our DFT code (3 atoms): 14 s on 32 vCPUs (AMD EPYC).", "RPBE phonons and their Hall coefficient, in our DFT code (3 atoms): 334 s on 32 vCPUs (Intel Xeon).", "r²SCAN with spin–orbit coupling Fermi sheets at 295 K, for the sum over their triangles, in our DFT code (3 atoms): 36 s on 16 vCPUs (AMD EPYC)."]}